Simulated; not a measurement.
{"formula": "V2CoPt", "space_group": "P4/mmm", "property": "relaxed structure and formation energy", "method": {"name": "r²SCAN", "program": "dft", "known_error": "On magnetic metals in our tests, it missed measured formation enthalpies by 0.08 eV per atom and volumes by 2% on average. Its competing phases and elements may have used any of our builds. Put on one zero, their energies agreed within 0.13 meV per atom in nine of ten, but about one magnetic run in fifty ended in another state."}, "notes": ["A learned potential took the relaxation's first steps, and DFT finished it. No distortion of lower symmetry was looked for, except any that an order of spins or orbitals brings, so the crystal may be unstable against one.", "The values with spin–orbit coupling rest on a further run, with no atom moved and the spins started along c. All the others leave it out.", "The hull is built from a list of measured and predicted phases of these elements, in the same method. Most of those were relaxed by a learned potential and then loosely by DFT, which in a few left the potential's cell as it was.", "In our tests the cohesive energies of 22 transition metals missed by 0.4 eV per atom on average, and a compound carries its elements' errors in proportion.", "The states at the Fermi level are averaged over about 0.1 eV.", "The formation energy is relative to bcc V, ferromagnetic fcc Co (lower in r²SCAN than its usual form) and fcc Pt.", "Our list of phases has no other structure of this formula, so none was compared.", "r²SCAN puts the magnetic metals Cr, Fe and Co too low in energy beside many of their compounds, so one that has been made can seem unstable, most of all where that element is among its competing phases. In our tests, the formation energies of CoSb, Co₂P, Zr₂Co, HfCo₂, FeGe, FeSi and Cr₃Si lay about 0.1 to 0.2 eV per atom above measured ones, but those of Pt's alloys with Cr or Fe (CrPt₃, FePt, FePt₃ and Fe₃Pt) lay about as far below.", "r²SCAN can give a metal moments that are too large, or that the real one lacks, and can choose the wrong order."], "caution": "Some of these results are doubtful; see the notes after them.", "structure": {"cell": {"a": 2.678, "c": 7.264}, "sites": [["V", "2g", 0, 0, 0.2299], ["Co", "1c", 0.5, 0.5, 0], ["Pt", "1d", 0.5, 0.5, 0.5]], "relaxed_in": "r²SCAN", "before_relaxation": {"source": "a calculated one from the Alexandria database", "space_group": "P4/mmm", "cell": {"a": 2.658, "c": 7.395}, "sites": [["V", "2g", 0, 0, 0.2298], ["Co", "1c", 0.5, 0.5, 0], ["Pt", "1d", 0.5, 0.5, 0.5]]}}, "values": {"formation_energy_eV_per_atom": -0.338, "energy_above_hull_meV_per_atom": 78, "cohesive_energy_eV_per_atom": 5.28, "band_gap_eV": 0.0, "states_at_fermi_level_per_eV_per_atom": 0.81, "unenhanced_sommerfeld_coefficient_mJ_per_K2_per_mol_of_atoms": 1.9, "density_g_per_cm3": 11.35, "volume_Å3_per_atom": 13.02, "magnetic_order": "antiferromagnetic", "kind_of_order_is_decided_in_this_method": true, "net_moment_μB_per_formula_unit": 0.0, "formation_energy_with_spin_orbit_eV_per_atom": -0.336, "band_gap_with_spin_orbit_eV": 0.0, "states_at_fermi_level_with_spin_orbit_per_eV_per_atom": 0.82, "dimensions_of_bonding": 3, "is_polar": false, "nearest_neighbours_Å": {"V–Co": 2.52, "Pt–Pt": 2.68}, "neighbours": {"V": "4 Co at 2.52 Å, 4 V at 2.68 Å and 4 Pt at 2.73 Å [cuboctahedron]", "Co": "8 V at 2.52 Å and 4 Co at 2.68 Å [cuboctahedron]", "Pt": "4 Pt at 2.68 Å and 8 V at 2.73 Å [cuboctahedron]"}, "shortest_distances_of_other_pairs_Å": {"Co–Pt": 3.63}, "lowest_mixture_of_other_formulas": [{"formula": "VCo", "space_group": "Pm-3m", "share_of_atoms": 0.5, "formation_energy_eV_per_atom": -0.155, "structure_is_from": "the Materials Project"}, {"formula": "VPt", "space_group": "Pmma", "share_of_atoms": 0.5, "formation_energy_eV_per_atom": -0.678, "structure_is_from": "the Materials Project"}], "energy_above_that_mixture_meV_per_atom": 78}, "notes_on_the_results": {"notes": ["In its magnetic order, a distortion strains the crystal by up to 0.4%, which is averaged out in the structure that is given."]}, "run_times": {"relaxation_and_ground_state": ["The learned potential PET-OMat, first guess at the structure, which DFT may not use (4 atoms): 6 s on 4 vCPUs (AMD EPYC).", "r²SCAN single point, 14 runs: from 6 s (4 atoms, 800 k-points, light settings) to 72 s (8 atoms, 400 k-points, spin-polarised, light settings) on 4 vCPUs (Intel Xeon), summing to 6.0 min.", "r²SCAN single point, 5 runs (8 atoms, spin-polarised): from 6 s (400 k-points, light settings) to 45 s (2,016 k-points) on 16 vCPUs, summing to 98 s.", "r²SCAN relaxation, 3 runs (4 atoms, 726 k-points): from 19 s (6 steps) to 31 s (spin-polarised, 5 steps) on 4 vCPUs (Intel Xeon), summing to 78 s.", "r²SCAN relaxation, 6 runs (spin-polarised): from 9 s (8 atoms, 384 k-points, 6 steps) to 2.0 min (8 atoms, 2,016 k-points, 6 steps) on 16 vCPUs, summing to 3.6 min.", "r²SCAN single point with band energies (8 atoms, 2,016 k-points, bands at 366 k-points, spin-polarised): 16 s on 16 vCPUs (AMD EPYC).", "r²SCAN single point with density of states (8 atoms, 160 k-points, 1,280-point k-mesh for the density of states, spin-polarised): 17 s on 16 vCPUs (Intel Xeon).", "r²SCAN+SOC single point with density of states (8 atoms, 160 k-points, 1,280-point k-mesh for the density of states): 40 s on 16 vCPUs (Intel Xeon).", "Together these used 2.2 vCPU-hours."]}}